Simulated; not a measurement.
{"formula": "Ca2RhIr2", "space_group": "Immm", "property": "orbital make-up of the electronic states", "method": {"name": "r²SCAN, with Löwdin's projections of the states", "program": "our DFT code", "known_error": "In our tests on 61 crystals, our DFT code and VASP agreed within 0.05 eV on a centre and 1 point on a share nine times in ten, but another choice of orbitals often changes a share by 10 to 60% of itself, and typically moves a centre by 0.1 eV, or by 0.3 for an early metal's d and 0.7 for a metal's p."}, "notes": ["Our DFT code projects the states on free atoms' orbitals, made orthogonal by Löwdin's method, and our own script averages over energy, so counts and shares are approximate.", "A shell's centre is the mean energy of the middle 80% of its filled states, over all its element's atoms, and its marks are the means around their 10% and 90% points. Its count includes its share of the bonds, so a formally empty shell has one too.", "Energies are from the Fermi level, and states are counted down to −12 eV. A shell may have gaps between its marks, so its centre is a mean and needn't be a level. Weight in a distant band can pull a mark far out, and the centre too.", "Densities of states are of both spins, and are converged to about 5%, except beside narrow peaks and in dips. Those at the Fermi level are averaged over about 0.1 eV, so beside a steep edge they take in its tail.", "The rest of the states lies in shells that aren't named, such as most elements' outer s, or in no orbital, as between the atoms. Most metals' empty p shells aren't projected on, so their neighbours' counts and shares take in part of that weight.", "The empty d shell of Ca is projected on for the shares, and not for the counts.", "The d shell of Ca is wide enough to take in part of the neighbours' states, so its weight at the Fermi level can be too high.", "These states are calculated without spin–orbit coupling, which would split Ir 5d.", "The remaining notes are on the crystal's structure and ground state.", "The magnetic orders were compared without spin–orbit coupling, which is strong on Rh, and can change which is lowest.", "r²SCAN can give a metal moments that are too large, or that the real one lacks, and can choose the wrong order."], "caution": "The crystal's structure or ground state is in some doubt; see the notes after the results.", "structure": {"cell": {"a": 4.613, "b": 4.925, "c": 9.056}, "sites": [["Ca", "4i", 0, 0, 0.3067], ["Rh", "2b", 0, 0.5, 0.5], ["Ir", "4g", 0, 0.2551, 0]], "relaxed_in": "r²SCAN", "starting_structure": "a calculated one from the Alexandria database"}, "values": {"filled_shells": {"Rh 4d": {"electrons_per_atom": 8.5, "centre_eV": -2.21, "lower_mark_eV": -4.3, "upper_mark_eV": -0.7}, "Ir 5d": {"electrons_per_atom": 8.2, "centre_eV": -2.95, "lower_mark_eV": -5.0, "upper_mark_eV": -0.9}}, "states_at_the_fermi_level_per_eV_per_atom": 0.4, "mean_states_per_eV_per_atom_in_ranges_from_the_fermi_level": {"−1.5 to 0 eV": 0.87, "−0.3 to 0 eV": 0.44, "0 to 0.3 eV": 0.55, "0 to 1.5 eV": 0.55}, "shares_at_the_fermi_level_percent": {"Ir 5d": 48, "Rh 4d": 24, "Ca 3d": 11, "the rest": 18}, "states_at_the_fermi_level_per_eV_per_atom_of_its_element": {"Ca 3d": 0.1, "Rh 4d": 0.47, "Ir 5d": 0.48}}, "ground_state": {"method": "r²SCAN", "program": "our DFT code", "energy_above_hull_meV_per_atom": 45, "magnetic_order": "antiferromagnetic", "kind_of_order_is_decided_in_this_method": false}, "notes_on_the_results": {"notes": ["Within 1.5 eV of the Fermi level the density of states, per eV and atom and averaged over about 0.1 eV, is highest (1.41) at the lower end of that range. Within 1.5 eV of the Fermi level it is lowest (0.38) at +1.25 eV.", "The remaining notes are on the crystal's structure and ground state.", "The magnetic order is undecided, since the lowest states are too close to rank with confidence."]}, "run_times": {"this_property": ["Our DFT code, r²SCAN single point with density of states, 2 runs (10 atoms, 9×9×9 k-mesh, 16×16×16 k-mesh for the density of states, spin-polarised): 3.6 to 3.9 min each on 16 vCPUs (AMD EPYC).", "Of these, the runs added for the analysis of the shells (methods run: r²SCAN) used 58 vCPU-minutes.", "Of these, the runs added for the analysis of the Fermi level (methods run: r²SCAN) used 62 vCPU-minutes.", "A calculation may also rest on runs that weren't added for it."]}}